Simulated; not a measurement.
{"material": "amorphous Si₅₇B₃₁Al₁₂ oxynitride with 57% N", "nominal_atomic_percent": {"Al": 5.02, "B": 12.98, "N": 33.14, "O": 25.0, "Si": 23.86}, "how_its_cells_were_made": "The learned potential PET-MAD-S 1.6 cooled 6 melts of about 100 atoms (starting temperature 3800 to 4300 K) at 110 to 120 K/ps, with its pressure corrected to DFT's, to 45% of their starting temperature, and then to 300 K in a few ps. VASP, in r²SCAN+rVV10 without spin, then relaxed each glass's atoms and volume at 0 K. Springs kept the hot anions from pairing. So fast a quench leaves more disorder than a real glass has, and the composition may really crystallise or unmix.", "cell": "Number 3 of 6. One cell's values scatter about the glass's.", "atoms_in_the_cell": {"Al": 5, "B": 13, "N": 34, "O": 24, "Si": 24}, "structure": {"method": "A learned potential's quench, last relaxed in r²SCAN+rVV10 by our DFT code.", "cubic_cell_side_angstrom": 10.576, "positions_angstrom": {"Al": [[8.41, 2.98, 3.69], [3.04, 2.81, 4.46], [3.93, 9.46, 2.57], [9.75, 9.89, 6.57], [5.64, 7.87, 6.69]], "B": [[3.66, 7.07, 3.87], [8.21, 0.44, 10.24], [7.41, 2.05, 1.29], [3.24, 3.33, 7.37], [7.66, 1.38, 5.81], [7.59, 7.66, 4.86], [5.42, 5.26, 0.06], [2.22, 0.56, 4.07], [1.26, 6.42, 7.45], [1.1, 3.19, 8.49], [9.96, 4.53, 7.37], [9.82, 8.23, 4.08], [4.36, 7.21, 9.25]], "N": [[2.47, 9.81, 3.77], [5.26, 4.88, 1.46], [1.5, 7.74, 7.93], [10.51, 8.94, 5.13], [0.77, 3.6, 1.8], [2.28, 7.22, 4.36], [0.12, 8.38, 2.85], [9.36, 8.77, 8.08], [2.19, 2.42, 7.86], [8.79, 7.23, 4.2], [9.43, 0.99, 9.56], [6.87, 2.39, 2.6], [4.52, 6.42, 10.42], [0.88, 0.99, 1.0], [5.36, 10.33, 3.29], [1.26, 4.11, 9.67], [4.1, 7.54, 2.57], [4.21, 5.98, 4.75], [2.06, 1.66, 3.1], [6.06, 4.56, 6.63], [1.15, 9.58, 9.54], [0.1, 5.72, 7.9], [6.47, 0.88, 5.16], [8.94, 4.98, 9.96], [6.63, 6.87, 5.51], [6.18, 4.77, 9.51], [10.44, 7.08, 10.25], [2.51, 5.32, 1.52], [7.76, 2.92, 8.22], [8.77, 6.93, 1.58], [4.6, 2.67, 3.5], [8.54, 0.73, 6.76], [7.97, 2.76, 5.42], [10.35, 3.19, 7.84]], "O": [[3.05, 2.58, 0.63], [7.64, 7.48, 9.73], [9.72, 1.9, 3.22], [7.47, 3.07, 0.42], [0.48, 0.42, 7.1], [3.5, 10.5, 1.21], [9.75, 9.47, 0.57], [0.17, 5.84, 3.21], [2.35, 1.2, 5.36], [2.94, 10.31, 7.57], [6.59, 8.77, 7.73], [7.84, 0.82, 0.95], [2.1, 5.67, 6.65], [8.82, 4.87, 6.72], [2.05, 4.43, 4.19], [3.5, 3.43, 6.05], [7.43, 10.09, 9.68], [4.85, 6.65, 7.99], [7.44, 9.05, 4.88], [3.89, 4.15, 8.27], [4.87, 9.01, 5.64], [8.64, 4.53, 2.98], [3.79, 8.43, 9.19], [6.34, 4.71, 3.87]], "Si": [[2.45, 9.09, 8.53], [1.32, 8.65, 4.11], [9.11, 6.03, 3.03], [0.45, 2.02, 2.33], [6.0, 9.84, 4.82], [4.02, 6.21, 1.49], [2.56, 1.19, 1.39], [0.0, 5.34, 9.55], [7.64, 3.86, 9.62], [1.33, 4.9, 2.72], [1.96, 0.93, 7.0], [8.65, 6.55, 10.52], [5.76, 1.38, 3.63], [5.27, 4.96, 8.06], [5.81, 5.49, 5.16], [0.11, 0.07, 10.39], [5.68, 3.76, 2.72], [9.15, 1.8, 8.0], [7.6, 3.77, 6.69], [10.06, 8.08, 1.35], [2.59, 5.75, 5.16], [7.79, 8.81, 8.73], [2.02, 3.86, 0.61], [0.15, 8.26, 8.91]]}}, "density": {"method": "The volume that VASP's r²SCAN+rVV10 gave after the learned potential's quench.", "known_error": "It was 4% from the measured density (root mean square) in 45 oxide glasses and dense films.", "g_per_cm3": 2.54}, "thermal_conductivity": {"method": "Calculated by the harmonic theory of Allen and Feldman, in r²SCAN+rVV10 without spin, by our plane-wave PAW DFT code. That relaxed the cell's atoms again at its volume, to 0.003 eV/Å, and found its force constants by perturbation theory, at 500 eV and Γ. They were interpolated to 4×4×4 wavevectors, with the long-ranged forces of the Born charges. A mode's diffusivity sums its couplings to the others by the heat flux, and we gave that sum's delta function a Gaussian's standard deviation of 1.9 meV, which is four spacings of the lower half of the modes. The modes have Bose–Einstein statistics, and the structure is frozen at every temperature. Anharmonicity, the long free paths of sound waves, any electrons' heat and a film's interfaces are left out.", "known_error": "It usually reads low, and it failed its check on films. For about 55 bulk oxide glasses at room temperature, it gave a median 0.8 of the measured value, and 0.65 to 1.1 for eight in ten. About a quarter of those were measured as diffusivities, which we multiplied by our own heat capacities. For 19 oxide and nitride films the median was 0.8 too, but that range was 0.5 to 1.6, and it predicted the changes between one laboratory's films no better than assuming none. In–Zn and In–Ga–Zn oxides read 0.45 to 0.75, and no oxide of Hf or Zr could be checked. Other temperatures are nearly unchecked, and the cold values can be much lower still, as Si₃N₄'s was at 100 K.", "at_300_k_w_per_m_k": 1.06, "along_x_y_and_z_at_300_k_w_per_m_k": [0.912, 1.21, 1.04], "by_temperature_w_per_m_k": {"100 K": 0.427, "150 K": 0.657, "200 K": 0.829, "250 K": 0.959, "300 K": 1.06, "400 K": 1.19, "500 K": 1.28, "600 K": 1.33}}, "dielectric_response": {"method": "Perturbation theory in r²SCAN+rVV10 by our DFT code, on a shifted 2×2×2 mesh, with the ions' part from the harmonic modes at Γ. One soft mode can dominate that part in a cell.", "known_error": "These weren't themselves checked against measurements. In 356 oxide cells both constants were a median 2% above those of a method in VASP, whose static constant erred by about 25% against measured oxides. That one was 1.6 to 1.8 times too high for five of nine films with much La or Zr, and only 0.4 to 0.6 of the four highest measured constants, those of Nb₂O₅, SrTa₂O₆, LaLuO₃ and a bismuth borate.", "electronic_dielectric_constant": 3.12, "static_dielectric_constant": 5.89, "mean_born_charges_e": {"Al": 2.88, "B": 2.11, "N": -2.16, "O": -1.83, "Si": 3.16}}, "run_times": ["r²SCAN+rVV10 relaxation, perturbation theory with a field and Allen–Feldman sums in our DFT code (100 atoms): 335 s on 16 vCPUs (AMD EPYC)."]}